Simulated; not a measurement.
{"formula": "SrLaCrSnO6", "space_group": "Pc", "property": "band gap and magnetic moments under pressure", "method": {"name": "r²SCAN+U (U = 1 eV on Cr), from cells of slightly less and more volume with the shape and atoms relaxed, at 0 K", "program": "dft", "known_error": "In our tests of r²SCAN on nine mostly stiff crystals without moments, the gap's dE/d ln V was on average 1.0 eV from the measured one and its dE/dP 7 meV per GPa, though a soft crystal's error per GPa can be many times that, and those tests say nothing of a magnet's slopes."}, "notes": ["The slopes leave out spin–orbit coupling, which can change them.", "The remaining notes are on the crystal's structure and ground state.", "In our tests on oxides, the gap in r²SCAN with a U missed measured ones by 0.5 eV on average, and was about as often too wide as too narrow.", "r²SCAN+U can choose the wrong magnetic order, or give one to a crystal that really has none."], "structure": {"cell": {"a": 5.622, "b": 5.633, "c": 9.716, "beta": 125.2}, "sites": [["Sr", "2a", 0, 0.2256, 0], ["La", "2a", 0.4856, 0.2831, 0.4989], ["Cr", "2a", 0.2449, 0.2493, 0.7498], ["Sn", "2a", 0.7446, 0.247, 0.2495], ["O", "2a", 0.0094, 0.4717, 0.7866], ["O", "2a", 0.0749, 0.0323, 0.2899], ["O", "2a", 0.4284, 0.4767, 0.2126], ["O", "2a", 0.4876, 0.0399, 0.7095], ["O", "2a", 0.5558, 0.2685, 0.9959], ["O", "2a", 0.9186, 0.2393, 0.5029]], "relaxed_in": "r²SCAN+U (U = 1 eV on Cr)", "starting_structure": "a guess, made by putting other elements into a known structure and scaling its cell"}, "values": {"gap_slope_with_pressure_meV_per_GPa": 19.7, "gap_slope_with_log_volume_eV": -3.4, "least_direct_gap_slope_with_log_volume_eV": -3.3, "log_moment_slope_with_log_volume": 0.14, "hydrostatic_bulk_modulus_GPa": 173}, "ground_state": {"method": "r²SCAN+U", "program": "dft", "energy_above_hull_meV_per_atom": 30, "band_gap_eV": 2.44, "band_gap_with_spin_orbit_eV": 2.44, "magnetic_order": "ferromagnetic"}, "notes_on_the_results": {"notes": ["With 2% less and more volume (steps of 0.02 in ln V), and the shape and atoms relaxed, in the same magnetic order, the pressure changes by +3.61 and −3.30 GPa, which is a bulk modulus of 173 GPa. Each 1% of volume changes a by 0.26%, b by 0.39% and c by 0.32%, and the angles too.", "The r²SCAN+U gap changes by +69 meV when squeezed and by −68 meV when stretched, so dE/d ln V is −3.40 eV and dE/dP is 19.7 meV per GPa.", "The least direct gap changes by +67 meV when squeezed and by −66 meV when stretched, so its dE/d ln V is −3.30 eV and its dE/dP is 19.1 meV per GPa.", "The integral of the spin density's size, which is 0.32 μB per atom, changes by −0.27% when squeezed and by +0.30% when stretched, so d ln m/d ln V is 0.14. The net moment doesn't change.", "The remaining notes are on the crystal's structure and ground state.", "The gap depends on the magnetic order: on the k-points of the final runs in r²SCAN+U, an order with opposed spins at +0.7 meV per Cr has a gap about 0.3 eV wider than the given order's."]}, "run_times": {"this_property": ["r²SCAN+U relaxation in a fixed cell, 7 runs (20 atoms, 150 k-points, spin-polarised): from 40 s (3 steps) to 91 s (4 steps) on 16 vCPUs (AMD EPYC), summing to 8.3 min.", "r²SCAN+U single point with band energies, 3 runs (20 atoms, 150 k-points, spin-polarised): from 32 s (bands at 52 k-points) to 47 s (bands at 60 k-points) on 16 vCPUs (AMD EPYC), summing to 2.1 min.", "Together these used 2.8 vCPU-hours."]}}